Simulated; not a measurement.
{"formula": "Li2VPN4", "space_group": "I-4", "property": "Bader charges", "method": {"name": "r²SCAN, with Bader's analysis of the density", "program": "our DFT code", "known_error": "In our tests on over 100 crystals, our DFT code's and VASP's mean charges of an element differed by 0.01 e in the median, and by about 0.3 e at most, in perchlorates, where our DFT code's match a calculation with all the electrons."}, "notes": ["A Bader charge is not an oxidation state: in a salt it's usually smaller, and in an alloy it also counts how the atoms share the space.", "Our own script averages the atoms' charges, and gives any maximum of the density on a bond between two like atoms of a non-metal or metalloid to those atoms.", "The remaining notes are on the crystal's structure and ground state.", "The gap in r²SCAN is typically 20 to 30% too narrow, by our tests."], "structure": {"cell": {"a": 4.576, "c": 7.958}, "sites": [["Li", "2a", 0, 0, 0], ["Li", "2c", 0, 0.5, 0.25], ["V", "2b", 0, 0, 0.5], ["P", "2d", 0, 0.5, 0.75], ["N", "8g", 0.1776, 0.2669, 0.6305]], "relaxed_in": "r²SCAN", "starting_structure": "a calculated one from the Alexandria database"}, "values": {"mean_charges_e": {"Li": 0.89, "V": 2.03, "P": 3.55, "N": -1.84}, "mean_basin_volumes_Å3": {"Li": 3.3, "V": 7.8, "P": 3.6, "N": 16.3}}, "ground_state": {"method": "r²SCAN", "program": "our DFT code", "energy_above_hull_meV_per_atom": 40, "magnetic_order": "none"}, "run_times": {"this_property": ["Our DFT code, r²SCAN single point with Bader charges (8 atoms, 432 k-points): 22 s on 4 vCPUs (Intel Xeon)."]}}